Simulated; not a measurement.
{"formula": "LiZnAcF6", "space_group": "P312", "property": "relaxed structure and formation energy", "method": {"name": "r²SCAN", "program": "dft", "known_error": "On oxides and halides in our tests, it missed measured formation enthalpies by 0.07 eV per atom and volumes by 1% on average."}, "notes": ["A learned potential took the relaxation's first steps, and DFT finished it. No distortion of lower symmetry was looked for, except any that an order of spins or orbitals brings, so the crystal may be unstable against one.", "The values with spin–orbit coupling rest on a further run, with no atom moved. All the others leave it out.", "The hull is built from a list of measured and predicted phases of these elements, in the same method. Most of those were relaxed by a learned potential and then loosely by DFT, which in a few left the potential's cell as it was.", "Through its 6 F, Li shares edges with 3 Zn, and corners with 6 Ac. Through its 6 F, Zn shares edges with 3 Li, and corners with 6 Ac. Through its 6 F, Ac shares corners with 6 Li and 6 Zn.", "The formation energy is relative to bcc Li, hcp Zn, fcc Ac and F₂ molecules.", "Our list of phases has no other structure of this formula, so none was compared.", "Actinium has no stable isotope, so this crystal is radioactive.", "The gap of a halide in r²SCAN is typically 25 to 35% too narrow, by our tests."], "values": {"formation_energy_eV_per_atom": -3.528, "energy_above_hull_meV_per_atom": 74, "cohesive_energy_eV_per_atom": 4.84, "band_gap_eV": 6.07, "gap_is_direct": false, "least_direct_gap_eV": 6.1, "density_g_per_cm3": 5.47, "volume_Å3_per_atom": 13.93, "magnetic_order": "none", "formation_energy_with_spin_orbit_eV_per_atom": -3.526, "band_gap_with_spin_orbit_eV": 6.02, "least_direct_gap_with_spin_orbit_eV": 6.04, "dimensions_of_bonding": 3, "is_polar": false, "nearest_neighbours_Å": {"Li–F": 2.02, "Zn–F": 2.02, "Ac–F": 2.44}, "neighbours": {"Li": "6 F at 2.02 Å [LiF₆ octahedron, angles 83 to 97°]", "Zn": "6 F at 2.02 Å [ZnF₆ octahedron, angles 83 to 97°]", "Ac": "6 F at 2.44 Å [AcF₆ octahedron, angles 87 to 93°]", "F": "1 Zn at 2.02 Å, 1 Li at 2.02 Å and 1 Ac at 2.44 Å"}, "shortest_distances_of_other_pairs_Å": {"Li–Zn": 3.02}, "lowest_mixture_of_other_formulas": [{"formula": "AcF3", "space_group": "P6_3cm", "share_of_atoms": 0.444, "formation_energy_eV_per_atom": -4.577, "structure_is_by_analogy": true}, {"formula": "ZnF2", "space_group": "P4_2/mnm", "share_of_atoms": 0.333, "formation_energy_eV_per_atom": -2.591, "structure_is_from": "the Materials Project"}, {"formula": "LiF", "space_group": "Fm-3m", "share_of_atoms": 0.222, "formation_energy_eV_per_atom": -3.171, "structure_is_from": "the Materials Project"}], "energy_above_that_mixture_meV_per_atom": 74}, "structure": {"cell": {"a": 5.234, "c": 5.287}, "sites": [["Li", "1a", 0, 0, 0], ["Zn", "1c", "1/3", "2/3", 0], ["Ac", "1f", "2/3", "1/3", 0.5], ["F", "6l", 0.0367, 0.3334, 0.2185]], "relaxed_in": "r²SCAN", "before_relaxation": {"source": "a calculated one from the Alexandria database", "space_group": "P312", "cell": {"a": 5.335, "c": 5.314}, "sites": [["Li", "1a", 0, 0, 0], ["Zn", "1c", "1/3", "2/3", 0], ["Ac", "1f", "2/3", "1/3", 0.5], ["F", "6l", 0.0313, 0.3345, 0.2197]]}}, "notes_on_the_results": {"notes": ["No moments survive from a start with parallel spins.", "The band gap is indirect, from a point near k = (0.34, 0.33, 0.16) to Γ. The least direct gap lies at Γ. Here k is in the reciprocal axes of the conventional cell."]}, "run_times": {"relaxation_and_ground_state": ["The learned potential PET-MAD, first guess at the structure, which DFT may not use (9 atoms): 12 s on 4 vCPUs (AMD EPYC).", "r²SCAN single point, 3 runs (9 atoms): from 10 s (4×4×4 k-mesh) to 32 s (81 k-points, spin-polarised) on 4 vCPUs (Intel Xeon), summing to 65 s.", "r²SCAN relaxation (9 atoms, 81 k-points, 6 steps): 54 s on 4 vCPUs (Intel Xeon).", "r²SCAN single point with band energies, 2 runs (9 atoms, 81 k-points): 18 s (bands at 21 k-points) and 31 s (bands at 66 k-points) on 4 vCPUs (Intel Xeon).", "r²SCAN+SOC single point with band energies (9 atoms, 4×4×4 k-mesh, bands at 10 k-points): 68 s on 4 vCPUs (Intel Xeon).", "Together these used 17 vCPU-minutes."]}}